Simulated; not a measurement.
{"formula": "TeO2", "space_group": "C2/c", "property": "point defect", "of": {"defect": "Sn on Te's site"}, "method": {"name": "r²SCAN+rVV10 supercell at one k-point, searched from several starting structures in PBEsol, corrected for its size, and set against HSE06's band edges", "program": "VASP 6.6.1, with our DFT code for the band edges and the permittivity, and pydefect 0.10.1 for the correction"}, "notes": ["Charges from 0 to −2 were calculated, in a supercell of 48 atoms whose images lie 9.5 Å apart. There, at one mean-value k-point, away from Γ, VASP relaxed eight defect structures with PBEsol, and then, with r²SCAN+rVV10, the best at each charge that the defect held. A relaxation stops, often at its first step in the second functional, once it is predicted to gain under 4 meV more in the first or 8 meV in the second, and that gain is counted. One that runs out of steps may have up to 50 meV left. The size correction (after Kumagai and Oba) uses a static permittivity of 5 to 21 by axis.", "The remaining notes are on the crystal's structure and ground state.", "The gap in r²SCAN+rVV10 is typically 20 to 30% too narrow, by our tests."], "caution": "Some of these results are doubtful; see the notes after them.", "values": {"host_band_gap_eV": 3.77, "stable_charges": [0, -1, -2], "further_charges_may_be_stable": true, "transition_levels": [{"charges": "0/-1", "above_valence_band_eV": 1.81, "below_conduction_band_eV": 1.96}, {"charges": "-1/-2", "above_valence_band_eV": 2.35, "below_conduction_band_eV": 1.42}], "formation_energy_with_fermi_level_at_valence_band_top_eV": {"0": 2.85, "-1": 4.66, "-2": 7.01}, "formation_energy_with_fermi_level_in_mid_gap_eV": 2.78, "growth_for_these_energies": {"favours_the_defect": "most", "chemical_potentials_from_elements_at_0_K_eV": {"Sn": -2.77, "Te": 0.0}, "in_equilibrium_with": ["solid SnTe₃O₈ from the Materials Project"]}, "unpaired_electrons": {"0": 0, "-1": 1, "-2": 0}, "capture_of_a_carrier": {"charge_before": 0, "captures": "electron", "zero_phonon_line_eV": 1.96, "relaxation_energy_eV": 1.29, "mean_phonon_energy_meV": 41, "huang_rhys_factor": 31.0, "classical_barrier_to_nonradiative_capture_eV": 0.09, "emission_peak_if_radiative_eV": 0.67, "emission_width_at_300_K_eV": 0.67}}, "structure": {"cell": {"a": 7.236, "b": 4.925, "c": 5.256, "beta": 101}, "sites": [["Te", "4e", 0, 0.1785, 0.25], ["O", "8f", 0.1559, 0.0791, 0.6155]], "relaxed_in": "r²SCAN+rVV10", "starting_structure": "a calculated one from the Alexandria database"}, "ground_state": {"method": "r²SCAN+rVV10", "program": "our DFT code", "energy_above_hull_meV_per_atom": 11, "magnetic_order": "none"}, "notes_on_the_results": {"notes": ["Aligned by the mean electrostatic potential, HSE06's valence-band top lies 0.49 eV below r²SCAN+rVV10's, and its conduction-band bottom 0.29 eV above r²SCAN+rVV10's, whose gap is 2.99 eV with the supercell's settings. These values leave out spin–orbit coupling, which narrows the ground state's gap by 0.05 eV. Unless it is said below, a deep level stays put while those edges move, so its depth changes by that edge's shift.", "At a charge of −2, it has 4 O at 2.18 to 2.29 Å, where Te had 4 O at 1.92 to 2.09 Å, and lies 0.3 Å off the site. At a charge of −1, with one unpaired electron and 48% of the atoms' spin on one Sn, it has 4 O at 2.06 to 2.15 Å, where Te had 4 O at 1.92 to 2.09 Å. At a charge of 0, it has 6 O at 2.05 to 2.41 Å, where Te had 4 O at 1.92 to 2.09 Å.", "At a charge of 0 the defect can capture an electron from the conduction-band bottom, which frees 1.96 eV. The atoms then move, by 7.0 amu^½ Å in mass-weighted distance, and give 1.29 eV to phonons, so the emission peaks at 0.67 eV. Of that relaxation, 0.25 eV is the correction for the cell's size, mostly for the ions' polarisation beyond it. The motion and its forces are only those within the cell. By the forces that set off that motion, the phonons' mean energy is 41 meV, and so the Huang–Rhys factor is 31. That makes the band 0.54 eV wide at half its height in the cold, and 0.67 eV at 300 K. The two states' parabolas cross 0.09 eV up, which is the classical barrier to capture without light. Any error in HSE06's gap passes into these energies. Stiff modes rule the phonons' mean energy, so the Huang–Rhys factor is a lower bound. The electron is taken from its band's edge, though by this method it first traps itself in this crystal, by 0.29 eV, which would lower the zero-phonon line by as much. In our tests in GaN, this method's emission peaks were 0.15 to 0.9 eV too low.", "No run was made at a positive charge, since the search stops where PBEsol shows no level of the defect's own for more holes, so such a state isn't ruled out.", "O₂ is taken as no richer than at 1000 K and 1 bar, and all else is at 0 K. With the Fermi level less than 0.26 eV below the conduction-band bottom its energy is below zero, so it would form until it had pushed the Fermi level back.", "Only the nearest neighbours are listed, so longer bonds may be left out. HSE06 often makes so wide a gap too narrow, by a few tenths of an eV or, in the widest, by over 2 eV, so levels may lie further from one edge or both than is given, and one just inside the true gap may be missed. The edges' error also passes into the formation energies of charged states, and of those with a shallow or localised carrier.", "The remaining notes are on the crystal's structure and ground state.", "The crystal lies 11 meV per atom above another structure of this formula, a measured one (COD 1530871) in space group P4_32_12, whose strongest bonds, judged by their lengths, form a three-dimensional network."], "on_the_method": {"known_error": "This sort of defect wasn't checked systematically, but donors' levels deeper than 0.1 eV were 0.4 eV from measured ones on average, and anion vacancies' 0.6 eV; formation energies were 0.5 eV off for Schottky and Frenkel pairs, nearly all in halides, and a like calculation of neutral oxygen vacancies was 0.8 eV off."}}, "run_times": {"this_property": ["Our DFT code, r²SCAN single point, 2 runs (6 atoms): 4 s (128 k-points) and 5 s (400 k-points) on 4 vCPUs (AMD EPYC).", "Our DFT code, r²SCAN single point with band energies, 3 runs (6 atoms, 128 k-points): from 5 s (bands at 58 k-points) to 10 s (bands at 180 k-points) on 4 vCPUs (AMD EPYC), summing to 20 s.", "Our DFT code, HSE06 single point with band energies (6 atoms, 75 k-points, bands at 4 k-points): 20 s on 16 vCPUs (AMD EPYC).", "Our DFT code, r²SCAN single point with band energies (6 atoms, 192 k-points, bands at 4 k-points): 8 s on 4 vCPUs (AMD EPYC).", "Our DFT code, r²SCAN DFPT Γ-point phonons, permittivity and Born charges with their ground state (6 atoms, 128 k-points, further k-points of its own for the field's response): 16 s on 16 vCPUs (AMD EPYC).", "pydefect, finite-size charge corrections, 9 runs: 2 to 3 s each on 4 vCPUs (AMD EPYC), summing to 24 s.", "Its runs, timed or not, include those on the perfect crystal, and any on an element, but not those behind its hull of competing phases."]}}